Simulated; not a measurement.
{"formula": "TiVO3", "space_group": "R-3", "property": "refractive index and optical absorption", "method": {"name": "r²SCAN+U by independent particles, moved to HSE06's gap, without excitons, local fields, phonons or spin–orbit coupling", "program": "dft", "known_error": "We have no test on magnets, and in our tests on 54 other crystals with direct gaps over 1.2 eV, it missed the refractive index measured below the gap by 3% on average."}, "notes": ["In a magnet one shift for all transitions is crude, and those within an ion's own shell, which colour many such crystals, are missing.", "HSE06 can hold up moments and open a false gap in a compound that is really a metal, as many with one d electron or a mixed valence are.", "The onsets share the error of HSE06's gap. In our tests on seven magnetic oxides of Ti or V, HSE06's gap was 0.9 to 2.2 eV wider than the measured one.", "The remaining notes are on the crystal's structure and ground state.", "In our tests on oxides, the gap in r²SCAN with a U missed measured ones by 0.5 eV on average, and was about as often too wide as too narrow.", "r²SCAN+U can choose the wrong magnetic order, or give one to a crystal that really has none."], "structure": {"cell": {"a": 5.081, "c": 14.08}, "sites": [["Ti", "6c", 0, 0, 0.1466], ["V", "6c", 0, 0, 0.3465], ["O", "18f", 0.0177, 0.3162, 0.7542]], "relaxed_in": "r²SCAN+U (U = 1.4 eV on Ti and 1 eV on V)", "starting_structure": "a calculated one from the Materials Project"}, "values": {"refractive_index_at_long_wavelengths": 2.8, "electronic_permittivity": 7.82, "refractive_index_at_589_nm": 4.3, "refractive_index_at_589_nm_by_polarisation": {"across c": 3.85, "along c": 5.08}, "birefringence_at_long_wavelengths": 0.113, "birefringence_at_589_nm": 1.233, "abbe_number": null, "onset_of_direct_absorption_at_1_per_μm_eV": 1.91, "onset_above_band_gap_eV": 0.26, "onset_of_direct_absorption_at_10_per_μm_eV": 1.93, "direct_absorption_at_589_nm_per_μm": 51, "efficiency_of_an_ideal_solar_cell_0.5_μm_thick_by_direct_absorption_percent": 19.8}, "ground_state": {"method": "r²SCAN+U", "program": "dft", "energy_above_hull_meV_per_atom": 0, "magnetic_order": "antiferromagnetic"}, "notes_on_the_results": {"notes": ["Every transition is moved up by 0.67 eV, which makes the least direct gap 1.91 eV, as in HSE06. The band gap in HSE06 is 1.65 eV, and without phonons nothing is absorbed between the two.", "The transition across r²SCAN+U's least direct gap is weak: its Kane energy 2|p|²/m is 0.05 eV, as a mean over polarisations (0.07 across c and 0.01 along c). No transition at that point up to 3.0 eV higher has a mean Kane energy of 1 eV. But absorption is strong just above that gap, so the transition across the least direct gap doesn't describe the edge.", "Up to 9 eV, the mean ε₂, smoothed, has peaks of 18 at 2.2 eV, 4.1 at 4.5 eV and 5.7 at 6.0 eV.", "Light of 589 nm lies above the direct gap, so the index there is the real part of a complex one, which we haven't tested and which can change fast with the wavelength. The mean index doesn't rise from 656 nm to 486, where it is 4.50 and 1.75, so it has no Abbe number.", "Sunlight (AM1.5G) offers 24.2 mA/cm² above the band gap of 1.65 eV, of which a film 500 nm thick on a mirror, with no reflection at its front, absorbs 16.1. With only the radiative loss of a perfect absorber with that gap, a film's efficiency would be 19.8%."]}, "run_times": {"this_property": ["HSE06 single point with band energies (20 atoms, 32 k-points, bands at 4 k-points, spin-polarised): 3.5 min on 16 vCPUs (AMD EPYC).", "r²SCAN+U single point with independent-particle optics, 2 runs (20 atoms, 242 k-points, spin-polarised): 28 s (1 k-point for the optics, 65 empty bands) and 11 min (91 empty bands) on 16 vCPUs.", "Together these used 4.1 vCPU-hours."]}}